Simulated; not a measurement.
{"formula": "MgCrF5", "space_group": "C2/c", "property": "band gap and magnetic moments under pressure", "method": {"name": "r²SCAN+U (U = 1 eV on Cr), from cells of slightly less and more volume with the shape and atoms relaxed, at 0 K", "program": "dft", "known_error": "In our tests of r²SCAN on nine mostly stiff crystals without moments, the gap's dE/d ln V was on average 1.0 eV from the measured one and its dE/dP 7 meV per GPa, though a soft crystal's error per GPa can be many times that, and those tests say nothing of a magnet's slopes."}, "notes": ["The remaining notes are on the crystal's structure and ground state.", "In our tests on five chlorides and bromides, the gap in r²SCAN with a U was up to 1.5 eV too narrow. We have tested no fluoride, whose gap may be several eV too narrow.", "r²SCAN+U can choose the wrong magnetic order, or give one to a crystal that really has none."], "caution": "Some of these results are doubtful; see the notes after them.", "values": {"gap_slope_with_pressure_meV_per_GPa": 21.2, "gap_slope_with_log_volume_eV": -1.9, "least_direct_gap_slope_with_log_volume_eV": -1.9, "log_moment_slope_with_log_volume": 0.04, "hydrostatic_bulk_modulus_GPa": 89.4}, "structure": {"cell": {"a": 8.374, "b": 6.105, "c": 7.251, "beta": 115.75}, "sites": [["Mg", "4e", 0, 0.4708, 0.25], ["Cr", "4a", 0, 0, 0], ["F", "4e", 0, 0.1121, 0.25], ["F", "8f", 0.0219, 0.3035, 0.9576], ["F", "8f", 0.247, 0.0404, 0.6346]], "relaxed_in": "r²SCAN+U (U = 1 eV on Cr)", "starting_structure": "a calculated one from the Materials Project"}, "ground_state": {"method": "r²SCAN+U", "program": "dft", "energy_above_hull_meV_per_atom": 50, "band_gap_eV": 3.07, "magnetic_order": "ferromagnetic", "kind_of_order_is_decided_in_this_method": false}, "notes_on_the_results": {"notes": ["With 2% less and more volume (steps of 0.02 in ln V), and the shape and atoms relaxed, in the same magnetic order, the pressure changes by +1.87 and −1.71 GPa, which is a bulk modulus of 89.4 GPa. Each 1% of volume changes a by 0.31%, b by 0.38% and c by 0.36%, and the angles too.", "The r²SCAN+U gap changes by +40 meV when squeezed and by −36 meV when stretched, so dE/d ln V is −1.90 eV and dE/dP is 21.2 meV per GPa.", "The gap stays direct, so the least direct gap has nearly the same slope.", "The integral of the spin density's size, which is 0.44 μB per atom, changes by −0.07% when squeezed and by +0.07% when stretched, so d ln m/d ln V is 0.04. The net moment doesn't change.", "In this method a strain lowers the structure's energy, so it is mechanically unstable, and these results are for it with its symmetry kept.", "The remaining notes are on the crystal's structure and ground state.", "Another structure of this formula, one built by analogy with a form of BaCrF₅, in space group P2_12_12_1, lies 7 meV per atom below the crystal.", "The magnetic order is undecided, since the lowest states are too close to rank with confidence.", "The gap depends on the order: in r²SCAN+U and on the same k-points, another state, with opposed spins and no net moment, has a gap that is 0.17 eV wider."]}, "run_times": {"this_property": ["r²SCAN+U relaxation in a fixed cell, 7 runs (14 atoms, 245 k-points, spin-polarised): from 16 s (2 steps) to 29 s (4 steps) on 16 vCPUs (AMD EPYC), summing to 2.9 min.", "r²SCAN+U single point with band energies, 3 runs (14 atoms, 245 k-points, spin-polarised): from 12 s (bands at 44 k-points) to 19 s (bands at 67 k-points) on 16 vCPUs (AMD EPYC), summing to 47 s.", "Together these used 59 vCPU-minutes."]}}